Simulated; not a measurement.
{"fragment": "cyclo[C(CH2CH3)CH2CH2CHCHCH]", "formula": "C8H12", "face": "Mo(110)", "about": "Part of a network of reactions for the thermal atomic layer deposition of Mo on itself. The slab was cut from the crystal at rev-vdW-DF2's lattice (a = 3.149 Å), and is 6.7 Å thick, with its lowest 50% of atoms held. In rev-vdW-DF2's tests of this slab with Cl, CO and an adatom, a finer k-mesh than the energies' moved an energy of adsorption by up to 0.03 eV (1.5%), a wider cell (where the site was the same) by 0.02 eV (0.8%), and more held layers by 0.02 eV (0.9%), where the percentages are of those energies' mean size. ", "method": "Plane-wave PAW DFT. rev-vdW-DF2 made the structures and vibrations, from starts that learned potentials proposed, and r²SCAN+rVV10, optB88-vdW and RPBE are single points on those structures. optB88-vdW is close kin to rev-vdW-DF2, so their agreement shows little, and RPBE has no dispersion, so it binds large fragments too weakly. A star marks what is adsorbed. Each fragment is alone in its cell on a clean face, where a film that grows is crowded and rough. Energies are electronic, with no zero-point energy unless they say so. The slab is Mo64, with its lowest 32 atoms held, in a cell of 1.12 nm² by 25 Å, with a dipole correction. Its k-mesh is 2×2 shifted for structures and 3×3 for energies, which are extrapolated from a Gaussian smearing of 0.2 eV. Each energy had a search for lower electronic states. rev-vdW-DF2's also tested for a magnet, and the other methods have spin only where it found one. Free molecules and solids were relaxed in rev-vdW-DF2 too, in cells and meshes of their own, and each method has one cutoff for them and the slab. Atoms count as bonded within 1.22 times the sum of their covalent radii plus 0.1 Å, and hollows of different stacking aren't told apart. Wavenumbers are with the slab held still, so by the reduced mass the stretch of a bond to one of its atoms is too low, by up to about half where that atom is much the lighter.", "search": "The learned potential PET-MAD relaxed 64 starts, which were made by docking it at random sites. It then tried 32 changes to the lowest. Another learned potential relaxed 96 more starts. DFT relaxed 5 of the proposed structures.", "known_errors": ["Against 9 binding energies of H, O and small molecules on Ru, Rh and Ir, derived from measurements, the mean absolute error was 0.33 eV (29% of the mean size) in rev-vdW-DF2, 0.49 (43%) in r²SCAN+rVV10, 0.33 (29%) in optB88-vdW and 0.29 (25%) in RPBE. In rev-vdW-DF2, all of them were too strong. RPBE's error is mostly that of NH₃ and two alkanes, which it binds too weakly or not at all. In rev-vdW-DF2, 7 differences between them of over 0.2 eV (0.61 on average) were 25% off, and 100% had the right sign. So rev-vdW-DF2 missed our pass mark (0.2 eV and 25%, with differences under 50% off and 85% right in sign). Trends between faces are barely tested. No measured case had a halogen, a precursor or a large ligand, or was on Mo or a compound.", "A random 75 early fragments were searched again, about three times as hard and from another seed. In rev-vdW-DF2 that found a state over 0.1 eV lower (3% of a mean formation energy) in 6 of them, by at most 0.8 eV. The larger ones among them had had about 50 to 65 starts on PET-MAD, where later ones have 112."], "first_starts_that_became_something_else_on_PET-MAD": {"cyclo[C(CH2CH3)CCHCHCH2CH2]* + H*": 6, "cyclo[C(CH2CH3)CH2CH2CCHCH]* + H*": 5, "cyclo[C(CH2CH3)CH2CH2CHCCH]* + H*": 2, "[CH3][CH2][C]1[CH2][CH2][CH]2[CH][CH]12*": 1, "others": 2}, "adsorption_energy_eV": {"reaction": "cyclo[C(CH2CH3)CH2CH2CHCHCH](g) → cyclo[C(CH2CH3)CH2CH2CHCHCH]*", "rev-vdW-DF2": -2.69, "r²SCAN+rVV10": -3.05, "optB88-vdW": -2.51, "RPBE": -0.65, "range": "2.40 eV, 108% of their mean size (0.54 eV without RPBE)", "signs": "agree"}, "formation_energy_eV": {"reaction": "8 CH4(g) → cyclo[C(CH2CH3)CH2CH2CHCHCH]* + 10 H2(g)", "rev-vdW-DF2": 4.93, "r²SCAN+rVV10": 5.59, "optB88-vdW": 5.07, "RPBE": 8.05, "range": "3.12 eV, 53% of their mean size (0.66 eV without RPBE)", "signs": "agree"}, "desorption": {"about": "Whole, by detailed balance with an ideal gas, assuming that every collision sticks with no barrier, on 15 sites a nm². It may react sooner. The adsorbate's atoms vibrate harmonically on a rigid slab, with imaginary modes and those under 50 cm⁻¹ raised to that, which understates the entropy of what is loosely bound.", "°C": [200, 300, 400], "rev-vdW-DF2_zero_point_change_on_adsorbing_eV": -0.14, "free_energy_of_adsorption_at_10_Pa_eV": {"rev-vdW-DF2": [-1.35, -1.04, -0.74], "r²SCAN+rVV10": [-1.7, -1.4, -1.1], "optB88-vdW": [-1.17, -0.86, -0.56], "RPBE": [0.69, 1.0, 1.3]}, "log10_rate_constant_per_s": {"rev-vdW-DF2": [-10.5, -5.3, -1.8], "r²SCAN+rVV10": [-14.3, -8.5, -4.4], "optB88-vdW": [-8.5, -3.7, -0.4], "RPBE": [11.3, 12.6, 13.5], "range": [25.6, 21.1, 17.9], "range_without_RPBE": [5.8, 4.8, 4.0]}}, "in_rev-vdW-DF2": {"bonded": "C to 1 Mo (×3); C to 2 Mo; C to 3 Mo; H to 1 Mo", "bonds_to_the_slab_Å": {"C8–Mo(s)": [2.22], "C9–Mo(s)": [2.38, 2.49], "C11–Mo(s)": [2.13], "C13–Mo(s)": [2.48, 2.52, 2.53], "C15–Mo(s)": [2.51], "H16–Mo(s)": [1.94]}, "own_bonds_Å": {"C1–C5": 1.52, "C5–C8": 1.53, "C8–C9": 1.49, "C9–C11": 1.47, "C11–C13": 1.48, "C13–C15": 1.53, "C15–H16": 1.17, "C8–C18": 1.53, "C15–C18": 1.53}, "bader_charge_e": -1.07, "bader_charges_e": {"C1": 0.02, "C5": 0.05, "C8": -0.2, "C9": -0.29, "C11": -0.21, "C13": -0.33, "C15": -0.04, "C18": 0.06}, "work_function_eV": {"clean": 4.84, "with_it": 3.92}, "d_band_centre_of_the_bonded_atoms_when_clean_eV": -0.21, "largest_move_of_a_slab_atom_Å": 0.14, "wavenumbers_cm-1": "67 103 106 144 154 201 232 237 252 302 349 399 450 481 513 582 676 686 706 740 803 819 907 915 934 966 998 1016 1032 1050 1078 1086 1138 1158 1193 1207 1215 1235 1258 1276 1286 1310 1350 1386 1405 1416 1434 1599 2208 2695 2699 2741 2816 2841 2844 2947 2966 2974 3014 3049", "poses_and_their_eV_above_it_on_the_structures_mesh": [["C to 1 Mo (×3); C to 2 Mo; C to 3 Mo; H to 1 Mo", 0.0], ["C to 1 Mo (×3); C to 3 Mo (×2); H to 1 Mo", 0.03], ["H to 1 Mo (×3); C to 1 Mo (×3); C to 2 Mo; C to 3 Mo", 0.05], ["C to 1 Mo (×3); C to 2 Mo (×2); H to 1 Mo", 0.1], ["C to 1 Mo (×3); C to 2 Mo (×2); H to 1 Mo", 0.14]], "structure_Å": "C1 0.00 0.00 3.38; H2 -0.22 -0.65 2.51; H3 1.01 -0.26 3.72; H4 -0.71 -0.28 4.17; C5 -0.10 1.47 3.01; H6 0.78 1.76 2.37; H7 0.05 2.08 3.94; C8 -1.39 1.91 2.33; C9 -1.40 3.36 1.98; H10 -0.46 3.91 2.26; C11 -2.63 4.13 2.15; H12 -2.64 5.06 2.73; C13 -3.89 3.39 1.91; H14 -4.77 4.01 2.21; C15 -3.95 1.99 2.53; H16 -4.28 1.08 1.89; H17 -4.77 1.97 3.26; C18 -2.63 1.55 3.16; H19 -2.67 0.46 3.33; H20 -2.53 2.03 4.16; Mo(s) -1.46 1.70 0.13; Mo(s) -2.43 4.26 0.03; Mo(s) -4.26 1.72 0.06; Mo(s) -5.22 4.31 0.04"}, "run_times": ["a search for a fragment's poses with the learned potential PET-MAD (84 atoms): 261 s on 16 vCPUs (AMD EPYC).", "relaxations with a learned potential, and not DFT (84 atoms): 15 s on one shared H100.", "rev-vdW-DF2 relaxation of a slab, 6 runs (64 to 84 atoms): 29 to 117 s each on 16 vCPUs (AMD EPYC).", "rev-vdW-DF2 single point on a slab, with a search for lower electronic states, 4 runs (64 to 84 atoms): 20 to 281 s each on 16 vCPUs (AMD EPYC).", "r²SCAN+rVV10 single point on a slab, with a search for lower electronic states, 2 runs (64 to 84 atoms): 166 to 191 s each on 16 vCPUs (AMD EPYC).", "optB88-vdW single point on a slab, with a search for lower electronic states, 2 runs (64 to 84 atoms): 41 to 49 s each on 16 vCPUs (AMD EPYC).", "RPBE single point on a slab, with a search for lower electronic states, 2 runs (64 to 84 atoms): 37 to 45 s each on 16 vCPUs (AMD EPYC).", "rev-vdW-DF2 force constants of an adsorbate by finite differences in the DFT code, 4 runs (84 atoms): 361 to 401 s each on 16 vCPUs (AMD EPYC)."]}